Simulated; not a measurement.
{"material": "amorphous SiO₂/largely crystalline HfO₂ with an oxide layer of Gd", "family": "dipole layers between amorphous silica and largely crystalline hafnia", "design": {"dopant": "Gd", "codopant": null, "share": 50}, "added_cations_1e14_per_cm2": {"Gd": 7.26}, "method": "Learned potentials made this structure. NEP89 quenched the two films, and PET-MAD relaxed them, and then, with every mass set to 25 u, melted the middle of the stack at 5000 K, held it at 3200 K for 4.5 ps, cooled it to 1400 K in 9 ps and then to 100 K, and relaxed it. r²SCAN in VASP at 420 eV (PAW, Γ point, dipole correction) then relaxed it for up to 12 steps, towards 0.12 eV/Å. Atoms tagged 0 stayed where the potentials put them, and those tagged 2 moved as one body. A threshold shift is the vacuum step of a blank, which is the same stack with a layer of HfO₂, less this stack's. The learned potential is poor for open 4f shells, so it melted Y in place of Gd, and only the DFT relaxation tells the two apart. There Gd is trivalent, with its 4f electrons held in the core, so their levels are left out of the gap. Our DFT code has no PAW file of Eu, Gd or Yb with 4f in the core, so VASP calculated these cells. The undoped ones are our DFT code's.", "check_against_measurements": "This method missed its check: for six elements, differences between mean shifts were 0.32 V off, where 0.25 was allowed and predicting no change gives 0.44. That supports a large change's direction, and not its size. The other quantities are unchecked. Measured with Gd alone, in other stacks: about −0.35 V from a cap of unknown dose, though +0.11 V without the gate's silicon overlayer (Caraveo-Frescas et al., Applied Physics Letters, 2012).", "limits": "There is no silicon channel, gate metal or fixed charge, and the layer was put at the interface by hand. The potentials have no explicit long-range electrostatics. PET-MAD's energies favour large dipoles more than r²SCAN's do, so it probably exaggerates differences between layers. The slab's free faces can set its gap. The melt's height is fixed by an assumed volume for each oxide, which the added thickness mostly repeats.", "note": "This is one small glass. Its step scatters from glass to glass by 0.6 to 1.2 V, depending on the layer, so only the mean of many is a prediction. A state's shares are of its weight inside VASP's PAW spheres, and another division would give other shares.", "zero_of_the_shifts": "The blank only adds HfO₂ to HfO₂, which should shift nothing, yet its vacuum step lies 0.26 ± 0.05 V from that of the stack with no layer, for an unknown cause. So the zero of these shifts is unsure by about that much, and those from the blank were mostly more negative than the measured ones.", "threshold_shift_of_all_cells_V": {"mean": -0.396, "standard_error": 0.07, "cells": 127, "mean_from_the_stack_with_no_layer": -0.132}, "r2SCAN": {"vacuum_step_hafnia_less_silica_eV": -0.996, "slab_gap_eV": 4.13, "highest_filled_state_shares": {"O": 0.96, "Si": 0.01, "Hf": 0.0, "Gd": 0.03}, "lowest_empty_state_shares": {"O": 0.15, "Si": 0.0, "Hf": 0.85, "Gd": 0.0}, "threshold_shift_V": -0.37, "largest_force_left_eV_per_angstrom": 0.164, "dopants": {"Gd": {"effective_coordination_number": 5.31, "oxygen_bond_angstrom": 2.302, "share_of_its_oxygens_on_Si": 0.59, "share_of_its_oxygens_on_Hf": 0.44}}, "Si_O_Si_bridges": 39, "oxygens_on_one_Si": 19, "O_O_bonds": 0}, "structure_from_the_learned_potentials": {"cell_angstrom": [10.5, 10.5, 29.0], "elements": "O O O O O Si Si O Si Si Si Si O O O O O O Si O O O Si O Si Si O Si Si O O O O O O Si O O O O Si O O O O Si Si Si O O O Si Si Si O O O O O O O Si O O O Si O O Si Si O O Hf O O O Hf Hf O O O O Hf O O Hf O O Hf O Hf O O O Hf O O O O O Hf Hf O O O O O O O Hf O O O O O O O Hf Hf Hf Hf O O O O O Hf O O Hf Hf O O Hf Hf O O Hf Hf O Hf Hf O O Gd O Gd Gd O Gd Gd O Gd O Gd O O O O Gd O O O O", "tags": "00011101110100101100001110110011101000110001010010101100001001111000111112211211212111211122221112222112222221121112112221112222221211211211122111111111111111111111", "positions_angstrom": [[0.65, 7.372, 8.487], [7.923, 1.244, 8.716], [8.606, 9.774, 5.703], [2.294, 6.24, 13.453], [5.266, 9.753, 12.166], [7.15, 7.265, 9.769], [7.054, 9.508, 6.146], [5.897, 8.276, 10.002], [8.211, 2.854, 9.1], [5.005, 9.579, 10.606], [3.577, 5.791, 7.078], [10.208, 2.558, 18.877], [9.646, 9.429, 8.011], [1.666, 3.479, 5.151], [8.717, 7.913, 10.028], [0.365, 2.667, 7.249], [0.758, 4.373, 12.132], [3.362, 9.542, 10.149], [6.63, 6.561, 6.881], [2.725, 1.775, 6.772], [2.504, 6.864, 6.479], [7.392, 6.573, 8.326], [2.738, 1.217, 14.268], [10.01, 2.208, 12.541], [6.246, 4.452, 11.0], [6.426, 0.661, 8.453], [2.58, 3.406, 10.404], [9.789, 3.564, 11.64], [10.016, 9.482, 6.442], [9.395, 3.806, 5.378], [9.532, 3.076, 10.064], [6.979, 6.068, 10.906], [5.636, 0.359, 9.799], [0.58, 0.2, 6.26], [6.109, 3.648, 12.367], [1.262, 1.297, 7.262], [8.175, 3.65, 7.691], [7.003, 2.709, 5.452], [6.967, 3.466, 9.92], [4.815, 4.843, 10.285], [0.353, 3.848, 6.102], [1.536, 0.612, 8.691], [5.041, 6.431, 7.17], [4.235, 1.696, 11.521], [3.737, 4.37, 6.332], [0.674, 6.908, 15.695], [5.783, 1.675, 5.761], [3.136, 2.977, 5.767], [8.758, 4.654, 12.13], [4.432, 2.27, 5.034], [1.791, 1.775, 15.477], [7.929, 3.869, 6.105], [3.23, 4.88, 10.008], [1.905, 10.28, 10.019], [6.676, 9.743, 7.718], [6.801, 7.912, 5.976], [5.627, 1.62, 7.396], [6.175, 0.134, 5.319], [2.253, 7.024, 16.112], [0.434, 5.36, 6.719], [0.163, 8.031, 6.026], [10.122, 8.437, 9.225], [0.576, 9.304, 10.282], [9.95, 7.301, 16.732], [6.304, 9.532, 19.235], [0.928, 6.899, 6.932], [2.892, 5.455, 8.509], [7.207, 5.324, 5.994], [2.763, 2.198, 11.487], [1.429, 5.948, 12.122], [2.494, 5.978, 10.908], [0.235, 6.97, 11.905], [0.615, 0.505, 16.805], [1.457, 0.193, 21.953], [10.201, 8.298, 23.963], [1.249, 1.425, 18.495], [4.805, 5.58, 19.844], [3.204, 1.61, 22.436], [9.957, 2.226, 17.241], [3.482, 9.466, 19.29], [6.706, 0.24, 23.908], [8.447, 8.393, 19.251], [10.202, 6.858, 22.44], [6.867, 8.74, 16.576], [3.207, 1.334, 20.403], [6.684, 2.663, 18.482], [4.953, 7.973, 22.149], [3.22, 6.726, 20.437], [4.921, 0.367, 19.831], [4.308, 1.121, 14.581], [4.954, 9.446, 23.538], [8.464, 5.444, 21.954], [3.203, 0.241, 23.909], [8.45, 7.97, 22.152], [6.759, 7.774, 18.32], [6.699, 6.657, 20.295], [6.992, 0.792, 14.849], [6.7, 8.299, 23.966], [4.953, 2.724, 22.146], [6.705, 5.489, 23.908], [4.954, 4.196, 23.537], [1.666, 5.373, 19.835], [9.593, 9.942, 17.688], [10.206, 5.49, 23.913], [3.204, 5.491, 23.911], [3.204, 8.3, 23.964], [8.465, 0.193, 21.954], [1.456, 5.443, 21.954], [10.206, 0.238, 23.911], [8.266, 5.284, 19.814], [9.869, 1.436, 20.077], [8.454, 2.722, 22.151], [1.558, 6.877, 18.514], [0.115, 9.395, 20.112], [4.85, 6.942, 18.238], [1.453, 7.971, 22.153], [7.882, 6.04, 17.984], [10.364, 8.083, 18.658], [3.202, 6.861, 22.438], [6.701, 6.86, 22.44], [1.454, 9.446, 23.539], [6.337, 4.23, 19.666], [3.341, 4.423, 19.293], [1.722, 0.926, 11.178], [4.958, 0.197, 21.953], [10.206, 3.049, 23.961], [8.454, 9.445, 23.538], [6.702, 3.05, 23.962], [1.456, 2.721, 22.149], [1.456, 4.195, 23.538], [1.748, 0.012, 19.789], [3.206, 3.049, 23.963], [3.909, 9.028, 16.151], [8.337, 1.863, 15.889], [6.703, 1.612, 22.438], [10.075, 6.391, 20.123], [7.667, 0.991, 17.772], [8.457, 4.195, 23.538], [8.397, 10.427, 19.466], [6.76, 1.381, 20.25], [3.14, 8.026, 17.752], [10.205, 1.608, 22.437], [4.955, 5.446, 21.952], [5.05, 1.431, 18.095], [2.786, 8.222, 14.3], [1.51, 9.38, 17.746], [10.414, 0.017, 12.909], [8.697, 6.865, 12.447], [0.265, 5.382, 15.34], [5.52, 0.053, 16.342], [5.794, 1.443, 12.887], [8.665, 3.41, 19.052], [8.693, 8.804, 15.265], [7.123, 3.365, 16.643], [8.529, 5.226, 15.97], [8.858, 9.122, 13.078], [0.56, 8.17, 14.652], [0.58, 3.841, 19.278], [9.838, 0.447, 15.12], [0.657, 3.509, 14.296], [2.39, 2.417, 13.122], [8.17, 6.756, 14.557], [9.112, 3.368, 14.897], [2.081, 10.308, 13.766]]}, "structure_after_r2SCAN": {"cell_angstrom": [10.5, 10.5, 29.0], "elements": "O O O O O Si Si O Si Si Si Si O O O O O O Si O O O Si O Si Si O Si Si O O O O O O Si O O O O Si O O O O Si Si Si O O O Si Si Si O O O O O O O Si O O O Si O O Si Si O O Hf O O O Hf Hf O O O O Hf O O Hf O O Hf O Hf O O O Hf O O O O O Hf Hf O O O O O O O Hf O O O O O O O Hf Hf Hf Hf O O O O O Hf O O Hf Hf O O Hf Hf O O Hf Hf O Hf Hf O O Gd O Gd Gd O Gd Gd O Gd O Gd O O O O Gd O O O O", "tags": "00011101110100101100001110110011101000110001010010101100001001111000111112211211212111211122221112222112222221121112112221112222221211211211122111111111111111111111", "positions_angstrom": [[0.65, 7.372, 8.487], [7.923, 1.244, 8.716], [8.606, 9.774, 5.703], [2.162, 6.348, 13.435], [5.15, 9.75, 12.163], [7.112, 7.298, 9.745], [7.054, 9.508, 6.146], [5.859, 8.304, 9.978], [8.212, 2.858, 9.095], [4.958, 9.592, 10.592], [3.577, 5.791, 7.078], [9.928, 2.861, 18.691], [9.646, 9.429, 8.011], [1.666, 3.479, 5.151], [8.675, 7.956, 9.987], [0.365, 2.667, 7.249], [0.725, 4.47, 12.058], [3.332, 9.561, 10.122], [6.63, 6.561, 6.881], [2.725, 1.775, 6.772], [2.504, 6.864, 6.479], [7.392, 6.573, 8.326], [2.666, 1.38, 14.241], [9.951, 2.344, 12.502], [6.258, 4.489, 10.989], [6.426, 0.661, 8.453], [2.526, 3.445, 10.362], [9.774, 3.666, 11.556], [10.016, 9.482, 6.442], [9.395, 3.806, 5.378], [9.557, 3.111, 9.999], [6.915, 6.113, 10.873], [5.64, 0.368, 9.809], [0.58, 0.2, 6.26], [6.098, 3.703, 12.366], [1.262, 1.297, 7.262], [8.175, 3.65, 7.691], [7.003, 2.709, 5.452], [6.982, 3.466, 9.938], [4.824, 4.811, 10.242], [0.353, 3.848, 6.102], [1.536, 0.612, 8.691], [5.041, 6.431, 7.17], [4.17, 1.737, 11.472], [3.737, 4.37, 6.332], [0.419, 7.193, 15.494], [5.783, 1.675, 5.761], [3.136, 2.977, 5.767], [8.735, 4.777, 11.981], [4.432, 2.27, 5.034], [1.709, 1.946, 15.444], [7.929, 3.869, 6.105], [3.241, 4.891, 10.002], [1.88, 10.3, 10.024], [6.676, 9.743, 7.718], [6.801, 7.912, 5.976], [5.627, 1.62, 7.396], [6.175, 0.134, 5.319], [1.959, 7.312, 16.038], [0.434, 5.36, 6.719], [0.163, 8.031, 6.026], [10.118, 8.438, 9.232], [0.556, 9.333, 10.273], [9.707, 7.639, 16.524], [5.805, 9.845, 18.754], [0.928, 6.899, 6.932], [2.892, 5.455, 8.509], [7.207, 5.324, 5.994], [2.7, 2.252, 11.456], [1.409, 6.031, 12.049], [2.572, 6.008, 10.929], [0.235, 7.041, 11.693], [0.384, 0.763, 16.673], [1.121, 0.481, 21.752], [9.866, 8.586, 23.762], [0.917, 1.719, 18.378], [4.479, 5.835, 19.664], [2.869, 1.897, 22.235], [9.714, 2.508, 17.048], [3.138, 9.734, 19.221], [6.37, 0.528, 23.707], [8.062, 8.756, 19.081], [9.867, 7.146, 22.238], [6.572, 8.818, 16.363], [2.874, 1.615, 20.216], [6.397, 2.944, 18.307], [4.617, 8.26, 21.948], [2.911, 7.027, 20.235], [4.587, 0.661, 19.653], [4.242, 1.298, 14.531], [4.618, 9.734, 23.337], [8.129, 5.732, 21.753], [2.868, 0.528, 23.708], [8.115, 8.258, 21.951], [6.426, 8.019, 18.154], [6.377, 6.938, 20.109], [6.919, 0.787, 14.812], [6.364, 8.586, 23.765], [4.618, 3.012, 21.945], [6.369, 5.777, 23.707], [4.618, 4.483, 23.336], [1.337, 5.685, 19.659], [9.296, 10.226, 17.464], [9.871, 5.777, 23.712], [2.868, 5.778, 23.71], [2.869, 8.588, 23.763], [8.129, 0.48, 21.753], [1.12, 5.73, 21.753], [9.87, 0.526, 23.71], [7.959, 5.56, 19.638], [9.546, 1.778, 19.921], [8.118, 3.009, 21.95], [1.189, 7.208, 18.397], [-0.302, 9.759, 19.895], [4.538, 7.164, 18.072], [1.117, 8.259, 21.952], [7.655, 6.351, 17.838], [9.988, 8.382, 18.468], [2.866, 7.148, 22.237], [6.366, 7.148, 22.238], [1.118, 9.733, 23.338], [6.036, 4.52, 19.468], [2.99, 4.722, 19.136], [1.675, 0.963, 11.161], [4.623, 0.485, 21.752], [9.87, 3.336, 23.76], [8.118, 9.732, 23.337], [6.366, 3.338, 23.761], [1.121, 3.009, 21.948], [1.12, 4.482, 23.337], [1.422, 0.286, 19.644], [2.87, 3.337, 23.762], [3.664, 9.248, 16.146], [8.121, 2.101, 15.758], [6.367, 1.899, 22.237], [9.721, 6.724, 19.968], [7.409, 1.29, 17.646], [8.121, 4.482, 23.337], [8.153, 10.751, 19.324], [6.451, 1.612, 20.075], [2.829, 8.289, 17.708], [9.87, 1.896, 22.236], [4.619, 5.733, 21.751], [4.744, 1.8, 17.984], [2.738, 8.365, 14.214], [1.216, 9.676, 17.65], [10.377, 0.123, 12.823], [8.685, 7.023, 12.365], [-0.01, 5.659, 15.158], [5.343, 0.224, 16.375], [5.772, 1.474, 12.822], [8.369, 3.708, 18.845], [8.372, 9.139, 15.083], [6.84, 3.565, 16.447], [8.246, 5.476, 15.796], [8.684, 9.343, 12.864], [0.378, 8.386, 14.374], [0.254, 4.185, 19.056], [9.708, 0.738, 14.967], [0.488, 3.666, 14.266], [2.313, 2.535, 13.066], [7.908, 7.027, 14.402], [8.876, 3.582, 14.738], [2.035, 10.46, 13.756]]}, "run_times": ["melt and quench of 2 cells with the learned potential PET-MAD, 64 runs (164 atoms): 2,354 to 4,982 s each on 4 vCPUs (AMD EPYC, Intel Xeon).", "r²SCAN relaxation in VASP, 128 runs (164 atoms): 1,077 to 14,718 s each on 16 vCPUs (AMD EPYC, Intel Xeon).", "HSE06 single point in VASP, 4 runs (164 atoms): 1,086 to 1,858 s each on 16 vCPUs (AMD EPYC)."]}